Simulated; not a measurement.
{"formula": "Ce2Zn6Ge3", "space_group": "P-62m", "property": "optical response and colour of a metal", "method": {"name": "r²SCAN", "program": "dft", "known_error": "In our tests on 21 metals, its reflectance near 633 nm missed the measured one by 4 percentage points in the median, but by 19 to 28 in copper, TiN and AuAl₂, and in an earlier test by 38 in VN."}, "notes": ["The spectrum is that of independent particles, without local fields or spin–orbit coupling. The free electrons' damping isn't calculated, but taken as 0.1 eV. The transitions between bands are smeared by 0.1 eV, and their lifetimes, which would smooth peaks and dips, are left out.", "A reflectance is a flat surface's at normal incidence, and the colour is that of its mirror reflection in daylight. They and ε are means over polarisations. The film is free-standing and has that mean ε, and the sunlight is AM1.5G. The sphere is far smaller than the wavelength, and a value for a range is a mean over photon energy.", "The remaining notes are on the crystal's structure and ground state.", "r²SCAN leaves the 4f electron of trivalent Ce at the Fermi level, which can make an insulator a metal. A partly filled 4f shell has several states in r²SCAN, and a calculation can end in one that is up to 0.1 eV per atom above the lowest.", "r²SCAN can give a metal moments that are too large, or that the real one lacks, and can choose the wrong order."], "caution": "Some of these results are doubtful; see the notes after them.", "structure": {"cell": {"a": 7.628, "c": 4.102}, "sites": [["Ce", "2c", "1/3", "2/3", 0], ["Zn", "3f", 0.1884, 0, 0], ["Zn", "3g", 0.7127, 0, 0.5], ["Ge", "3g", 0.3802, 0, 0.5]], "relaxed_in": "r²SCAN", "starting_structure": "a measured one from the Crystallography Open Database"}, "values": {"unscreened_plasma_energy_of_free_electrons_eV": null, "polarisation_of_plasmon_and_onset": "none, as they are those of the mean ε", "lowest_plasmon_eV": null, "interband_onset_eV": null, "reflectance_percent": {"450 nm": 58, "550 nm": 59, "633 nm": 58, "650 nm": 57}, "permittivity_at_633_nm": {"ε1": 13, "ε2": 33}, "interband_ε2": {"0.5 eV": 24, "0.75 eV": 24, "1 eV": 23, "1.25 eV": 26, "1.5 eV": 28, "2 eV": 32, "3 eV": 22, "5 eV": 9.0}, "colour_CIELAB": {"L*": 81, "a*": -1, "b*": 0, "C*": 1}, "sunlight_absorbed_by_an_opaque_piece_percent": 44, "daylight_through_a_10_nm_film_percent": 13, "width_of_hyperbolic_range_eV": null, "absorption_of_a_small_sphere_in_water_um2_per_um3": {"400 to 700 nm": 9.0, "700 to 1350 nm": 2.6}, "mean_interband_ε2_from_800_to_2500_nm": 25}, "ground_state": {"method": "r²SCAN", "program": "dft", "energy_above_hull_meV_per_atom": 0, "magnetic_order": "antiferromagnetic", "kind_of_order_is_decided_in_this_method": false}, "notes_on_the_results": {"notes": ["In this method it is a semimetal, whose few free carriers depend on how the Fermi level is smeared. Their plasma energy comes out about 1.5 eV (1.4 across c and 1.6 along c), which is too rough to count as a value, and the plasmon gets none either.", "Up to 8 eV, the mean ε₂ of the transitions between bands has a local peak of 33 at 1.9 eV. It is already over 1 at 0.3 eV, the lowest energy that is looked at, so no onset is given.", "At 633 nm, depending on the polarisation, it reflects 55% across c and 63% along c, a contrast of 8 points.", "The absorption of a small sphere of it in water has no strong, clear peak between 0.5 and 5 eV, but rises to 54 μm² per μm³ by 5 eV. The sphere's plasmon needs ε₁ near −3.5 and a small ε₂.", "From 2.03 eV to 2.25 eV, ε₁ is negative for one polarisation and positive for another, and that is the widest of several such stretches. But to count as hyperbolic it has to be larger in size than ε₂ in both, and no such range is 0.05 eV wide. Within that stretch it comes nearest at 2.12 eV, where ε is 16 + 33i across c and −1.6 + 30i along c.", "These are the figures of the magnetic order that is given, and can change much with that order. The plasma energy and colour can be far off if the moments are false. Correlation, which makes the electrons of a narrow f band heavier, is left out, so the real plasma energies are probably lower. Its magnetic order, with its orbitals, has less symmetry than the structure, and so adds to any difference between polarisations. Domains, or warmth, would average that part out. r²SCAN misplaces the f levels of Ce, so the transitions from or to them are unreliable.", "The order of its spins splits polarisations that the structure makes alike, so its contrast between polarisations and any hyperbolic range may owe something to that order, and aren't given as values.", "The remaining notes are on the crystal's structure and ground state.", "The magnetic order is undecided, since the states that were compared may fill their orbitals differently.", "In its magnetic order, a distortion strains the crystal by up to 0.2%, which is averaged out in the structure that is given."]}, "run_times": {"this_property": ["r²SCAN single point with independent-particle optics (22 atoms, 240 k-points, 168 empty bands, spin-polarised): 3.0 h on 16 vCPUs (AMD EPYC)."]}}